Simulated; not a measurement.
{"formula": "CdZnO2", "space_group": "Pmn2_1", "property": "infrared spectrum", "method": {"name": "r²SCAN, from the harmonic vibrations at Γ and the Born charges", "program": "dft", "known_error": "In our tests of r²SCAN on 200 measured infrared and Raman lines of 41 crystals, half of the frequencies were within 1.6% and nine in ten within 7%, soft ones worst, but no intensity was compared with a measurement."}, "notes": ["By symmetry, the optical modes are 4A2, seen in Raman spectra alone; and 7A1 + 3B1 + 7B2, seen in both Raman and infrared spectra.", "Only a few kinds of bond are examined in naming a mode's motion, so it may also stretch others.", "The lines are at their harmonic, transverse frequencies. Stability away from Γ wasn't calculated. Intensities are areas, averaged over directions and for a mole of the formula as it's written. A relative one has the largest as 100, and is null where symmetry forbids the line. Brackets give the direction of the field that is absorbed. Only the main shares of the kinetic energy are given.", "The remaining notes are on the crystal's structure and ground state.", "The gap of an oxide of Zn, Cd, In or tetravalent Sn in r²SCAN is often half the real one."], "caution": "Some of these results are doubtful; see the notes after them.", "values": {"infrared_active_lines": 17, "strongest_line_cm-1": 353, "its_intensity_km_per_mol": 722, "total_intensity_km_per_mol": 2230, "highest_polar_longitudinal_frequency_cm-1": 539, "lines": [{"frequency_cm-1": 56, "symmetry": "A2", "relative_intensity": null, "raman_active": true, "kinetic_energy": "Cd 84%"}, {"frequency_cm-1": 70, "symmetry": "B1 (∥ a)", "relative_intensity": 0, "raman_active": true, "kinetic_energy": "Zn 51%, Cd 36%"}, {"frequency_cm-1": 93, "symmetry": "A1 (∥ c)", "relative_intensity": 0, "raman_active": true, "kinetic_energy": "Cd 74%, Zn 17%"}, {"frequency_cm-1": 112, "symmetry": "B2 (∥ b)", "relative_intensity": 0, "raman_active": true, "kinetic_energy": "Cd 72%, Zn 22%"}, {"frequency_cm-1": 114, "symmetry": "A2", "relative_intensity": null, "raman_active": true, "kinetic_energy": "Zn 83%"}, {"frequency_cm-1": 127, "symmetry": "A1 (∥ c)", "relative_intensity": 0, "raman_active": true, "kinetic_energy": "Zn 60%, Cd 32%"}, {"frequency_cm-1": 190, "symmetry": "B2 (∥ b)", "relative_intensity": 0, "raman_active": true, "kinetic_energy": "Cd 48%, Zn 46%"}, {"frequency_cm-1": 202, "symmetry": "A1 (∥ c)", "relative_intensity": 0, "raman_active": true, "kinetic_energy": "Zn 70%, Cd 25%"}, {"frequency_cm-1": 230, "symmetry": "B2 (∥ b)", "relative_intensity": 0, "raman_active": true, "kinetic_energy": "Zn 81%, Cd 18%"}, {"frequency_cm-1": 341, "symmetry": "B1 (∥ a)", "relative_intensity": 83, "raman_active": true, "kinetic_energy": "O 87%"}, {"frequency_cm-1": 353, "symmetry": "A1 (∥ c)", "relative_intensity": 100, "raman_active": true, "kinetic_energy": "O 84%", "motion": "stretches Zn–O"}, {"frequency_cm-1": 371, "symmetry": "A2", "relative_intensity": null, "raman_active": true, "kinetic_energy": "O 90%"}, {"frequency_cm-1": 376, "symmetry": "B2 (∥ b)", "relative_intensity": 97, "raman_active": true, "kinetic_energy": "O 84%"}, {"frequency_cm-1": 393, "symmetry": "B1 (∥ a)", "relative_intensity": 16, "raman_active": true, "kinetic_energy": "O 85%", "motion": "stretches Zn–O"}, {"frequency_cm-1": 412, "symmetry": "A1 (∥ c)", "relative_intensity": 0, "raman_active": true, "kinetic_energy": "O 92%"}, {"frequency_cm-1": 439, "symmetry": "A2", "relative_intensity": null, "raman_active": true, "kinetic_energy": "O 90%", "motion": "stretches Zn–O"}, {"frequency_cm-1": 445, "symmetry": "B2 (∥ b)", "relative_intensity": 7, "raman_active": true, "kinetic_energy": "O 91%", "motion": "stretches Zn–O"}, {"frequency_cm-1": 464, "symmetry": "A1 (∥ c)", "relative_intensity": 0, "raman_active": true, "kinetic_energy": "O 93%", "motion": "stretches Zn–O"}, {"frequency_cm-1": 481, "symmetry": "B2 (∥ b)", "relative_intensity": 2, "raman_active": true, "kinetic_energy": "O 99%"}, {"frequency_cm-1": 527, "symmetry": "A1 (∥ c)", "relative_intensity": 1, "raman_active": true, "kinetic_energy": "O 94%", "motion": "stretches Zn–O"}, {"frequency_cm-1": 536, "symmetry": "B2 (∥ b)", "relative_intensity": 0, "raman_active": true, "kinetic_energy": "O 97%", "motion": "stretches Zn–O"}]}, "structure": {"cell": {"a": 3.366, "b": 6.925, "c": 4.734}, "sites": [["Cd", "2a", 0, 0.1399, 0], ["Zn", "2a", 0, 0.6143, 0.0076], ["O", "2a", 0, 0.3991, 0.7321], ["O", "2a", 0, 0.8571, 0.7968]], "relaxed_in": "r²SCAN", "starting_structure": "a calculated one from the Alexandria database"}, "ground_state": {"method": "r²SCAN", "program": "dft", "energy_above_hull_meV_per_atom": 66, "magnetic_order": "none"}, "notes_on_the_results": {"notes": ["The second strongest line, at 376 cm⁻¹, is 97% as strong as the strongest, so a small error could make them change places.", "The Born charges, as means over directions and each element's atoms, are 2.30 for Cd, 2.23 for Zn and −2.26 for O.", "The remaining notes are on the crystal's structure and ground state.", "Another structure of this formula, one from Alexandria in space group Pna2_1, lies 25 meV per atom below the crystal."]}, "run_times": {"this_property": ["r²SCAN DFPT Γ-point phonons, permittivity and Born charges with their ground state (8 atoms, 336 k-points, further k-points of its own for the field's response): 91 s on 16 vCPUs (Intel Xeon)."]}}